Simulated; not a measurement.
{"formula": "Ba5(PO4)3Cl", "space_group": "P6_3/m", "property": "band gap", "method": {"name": "HSE06, without phonons or spin–orbit coupling, but for the values that name the coupling", "program": "dft"}, "values": {"band_gap_eV": 6.84, "gap_type": "indirect", "valence_top_at": "M", "conduction_bottom_at": "Γ", "least_direct_gap_eV": 6.9, "least_direct_gap_at": "Γ", "band_gap_with_spin_orbit_eV": 6.84}, "structure": {"cell": {"a": 10.303, "c": 7.664}, "sites": [["Ba", "4f", "1/3", "2/3", 0.0009], ["Ba", "6h", 0.0148, 0.2607, 0.25], ["P", "6h", 0.4073, 0.3709, 0.25], ["O", "6h", 0.1353, 0.6579, 0.25], ["O", "6h", 0.537, 0.1181, 0.25], ["O", "12i", 0.0868, 0.3567, 0.5863], ["Cl", "2b", 0, 0, 0]], "relaxed_in": "r²SCAN", "starting_structure": "a measured one from the Crystallography Open Database"}, "ground_state": {"method": "r²SCAN", "program": "dft", "energy_above_hull_meV_per_atom": 0, "band_gap_eV": 5.86, "magnetic_order": "none"}, "notes_on_the_results": {"notes": ["Spin–orbit coupling doesn't change the gap in r²SCAN on this structure, and so is taken not to change HSE06's."], "on_the_method": {"known_error": "In our tests on 19 crystals other than halides to which it gave over 6 eV, HSE06 missed the measured gap, mostly an edge of absorption, by 0.65 eV on average, and was usually too narrow."}}, "run_times": {"this_property": ["HSE06 single point with band energies (42 atoms, 12 k-points, bands at 4 k-points): 47 s on 16 vCPUs (AMD EPYC).", "r²SCAN+SOC single point with band energies (42 atoms, 3×3×3 k-mesh, with a search for the band edges over many further k-points): 41 s on 16 vCPUs (AMD EPYC).", "Together these used 23 vCPU-minutes.", "Of these, the runs added for a study of the band edges with spin–orbit coupling (methods run: r²SCAN+SOC) used 11 vCPU-minutes.", "A calculation may also rest on runs that weren't added for it."]}}